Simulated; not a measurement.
{"formula": "Rb2MgHg3F12", "space_group": "R-3m", "property": "magnetic ordering temperature, exchange couplings and magnons", "method": {"name": "r²SCAN linear response, with a classical Monte Carlo", "program": "The DFT code and UppASD 6.0.2"}, "notes": ["These values belong to the calculated collinear order, which may well not be the real one, and another order would have others.", "The spins are turned slightly, with all the electrons free to relax, and the energy is mapped on E = −Σ J e·e over pairs of unit vectors, so a positive J favours parallel spins.", "The Curie–Weiss temperature is much rougher than an ordering temperature, and can have the wrong sign where couplings compete.", "A coupling's neighbours are the number of such pairs that an atom of its first site has, on average.", "An element's sites are numbered as they come in the structure.", "The values leave out spin–orbit coupling.", "The remaining notes are on the crystal's structure and ground state.", "Without a U, r²SCAN can turn an insulating oxide or halide with moments into a metal.", "r²SCAN can give a metal moments that are too large, or that the real one lacks, and can choose the wrong order."], "caution": "Some of these results are doubtful; see the notes after them.", "values": {"curie_temperature_K": 138, "mean_field_temperature_K": 305, "curie_weiss_temperature_K": 217, "model_keeps_the_order": true, "magnon_bandwidth_meV": 1410, "spin_wave_stiffness_meV_Å2": 481, "exchange_stiffness_pJ_per_m": 1.1, "mean_spins_with_what_they_induce_μB": {"Hg": 0.45, "F2": 0.11}, "chief_couplings": [{"pair": "Hg–F2", "distance_Å": 2.24, "neighbours": 4, "J_meV": 24.1}, {"pair": "Hg–F2", "distance_Å": 4.17, "neighbours": 2, "J_meV": -0.38}, {"pair": "F2–F2", "distance_Å": 3.1, "neighbours": 2, "J_meV": -3.1}, {"pair": "F2–F2", "distance_Å": 3.23, "neighbours": 2, "J_meV": -2.6}, {"pair": "F2–F2", "distance_Å": 4.48, "neighbours": 2, "J_meV": 9.8}, {"pair": "Hg–Hg", "distance_Å": 3.99, "neighbours": 4, "J_meV": 3.4}, {"pair": "Hg–Hg", "distance_Å": 6.56, "neighbours": 4, "J_meV": 1.4}]}, "structure": {"cell": {"a": 7.988, "c": 18.421}, "sites": [["Rb", "6c", 0, 0, 0.3406], ["Mg", "3a", 0, 0, 0], ["Hg", "9d", 0.5, 0, 0.5], ["F", "18h", 0.1208, 0.8792, 0.9434], ["F", "18h", 0.1294, 0.8706, 0.2095]], "relaxed_in": "r²SCAN", "starting_structure": "a calculated one from the Alexandria database"}, "ground_state": {"method": "r²SCAN", "program": "dft", "energy_above_hull_meV_per_atom": 80, "magnetic_order": "ferromagnetic"}, "notes_on_the_results": {"notes": ["No d or f shell in it has a moment of over 0.25 μB, so the model takes the atoms with the largest moments for its spins. Such moments needn't act as rigid spins, so its temperatures may be far off.", "An oxide or a halide without a gap is often a false metal, whose couplings can be far from the real crystal's.", "In this calculation it is a metal. The moment on F1 (0.10 μB) counts as induced, and not as a spin. Induced moments are by Hirshfeld's partitioning.", "All of one atom's couplings add up to: Hg +110, F2 +55.9 meV. The model fades them out between 12 and 24 Å, and each sum is of the faded ones, though the chief couplings are given whole.", "In the model this order is stable against every small turn, so no spiral, canting or other order lies lower.", "Moments this small change their size as they turn, which the model leaves out, so the temperatures may be wrong by a factor of two or more.", "The magnons are from linear spin-wave theory without anisotropy. Their stiffness is the geometric mean of three principal values that run from 260 to 650 meV Å². The higher magnons would be broadened by the electrons' spin flips. The model holds these small moments at a fixed size, so its magnons may be far off.", "The response is on a k-mesh of 343 points, with a smearing of 0.1 eV.", "A metal's distant couplings converge slowly. In our test on 142 metals of up to 16 atoms, by the force theorem, a k-mesh 1.5 times as fine, with the couplings faded out by 36 Å, changed the mean-field temperature by a median 1%. It changed those stiffnesses and magnon speeds that we would give as values by a median 3%, and one in ten by over 14%, and it reversed the order's stability against small turns in 9 of the metals.", "The remaining notes are on the crystal's structure and ground state.", "The ground state's Fermi level lies about 0.3 eV below a gap of about 2.9 eV, with 2 holes between them for every 18 atoms."]}, "run_times": {"this_property": ["r²SCAN single point (18 atoms, 50 k-points, spin-polarised, light settings): 18 s on 4 vCPUs (Intel Xeon).", "r²SCAN single point with exchange couplings (18 atoms, 7×7×7 k-mesh, spin-polarised): 11 min on 16 vCPUs (Intel Xeon).", "UppASD, classical Heisenberg Monte Carlo temperature scan with the model's ground state and spin waves (9 spins and 6,933 couplings per cell, supercells of some thousands of spins): 7.2 min on 2 vCPUs (AMD EPYC).", "Together these used 3.3 vCPU-hours."]}}